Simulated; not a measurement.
{"formula": "Ca4Pd3Ag2", "space_group": "C2/m", "property": "optical response and colour of a metal", "method": {"name": "r²SCAN", "program": "dft", "known_error": "In our tests on 21 metals, its reflectance near 633 nm missed the measured one by 4 percentage points in the median, but by 19 to 28 in copper, TiN and AuAl₂, and in an earlier test by 38 in VN."}, "notes": ["The spectrum is that of independent particles, without local fields or spin–orbit coupling. The free electrons' damping isn't calculated, but taken as 0.1 eV. The transitions between bands are smeared by 0.1 eV, and their lifetimes, which would smooth peaks and dips, are left out.", "A reflectance is a flat surface's at normal incidence, and the colour is that of its mirror reflection in daylight. They and ε are means over polarisations. The film is free-standing and has that mean ε, and the sunlight is AM1.5G. The sphere is far smaller than the wavelength, and a value for a range is a mean over photon energy.", "r²SCAN puts the filled d bands of Ag too high, so any transitions from them begin too low, in a true metal by some tenths of an eV.", "The lowest plasmon is taken as the first energy at which ε₁ rises through zero with an ε₂ under 2, or under 5 if that zero is sharp. The strongest peak of energy loss can lie far higher. Over 8 eV ε₁ often grazes zero, so the plasmon can be many eV wide, and another zero could have counted. Its energy hasn't been tested against measurement."], "values": {"unscreened_plasma_energy_of_free_electrons_eV": 4.17, "least_unscreened_plasma_energy_over_polarisations_eV": 3.83, "polarisation_of_plasmon_and_onset": "in the direction in which the crystal conducts best", "lowest_plasmon_eV": 8.91, "interband_onset_eV": null, "reflectance_percent": {"450 nm": 42, "550 nm": 56, "633 nm": 61, "650 nm": 61}, "permittivity_at_633_nm": {"ε1": -7.0, "ε2": 11}, "interband_ε2": {"0.5 eV": 44, "0.75 eV": 27, "1 eV": 25, "1.25 eV": 26, "1.5 eV": 18, "2 eV": 10, "3 eV": 6.9, "5 eV": 4.1}, "plasmonic_quality_−ε1/ε2_at_633_nm": 0.65, "colour_CIELAB": {"L*": 80, "a*": 0, "b*": 13, "C*": 13}, "sunlight_absorbed_by_an_opaque_piece_percent": 39, "daylight_through_a_10_nm_film_percent": 43, "width_of_hyperbolic_range_eV": 0.0, "absorption_of_a_small_sphere_in_water_um2_per_um3": {"400 to 700 nm": 32, "700 to 1350 nm": 6.5}, "mean_interband_ε2_from_800_to_2500_nm": 27}, "structure": {"cell": {"a": 10.159, "b": 4.756, "c": 8.63, "beta": 99.61}, "sites": [["Ca", "4i", 0.0782, 0, 0.3413], ["Ca", "4i", 0.3579, 0, 0.0995], ["Pd", "2a", 0, 0, 0], ["Pd", "4i", 0.3695, 0, 0.4391], ["Ag", "4i", 0.2369, 0, 0.7092]], "relaxed_in": "r²SCAN", "starting_structure": "a calculated one from the Alexandria database"}, "ground_state": {"method": "r²SCAN", "program": "dft", "energy_above_hull_meV_per_atom": 89, "magnetic_order": "none"}, "notes_on_the_results": {"notes": ["The free electrons' plasma energy is 4.17 eV (4.5 along b, 4.1 at 40° from c and 3.8 at 49° from a). The plasmon is given for light polarised in the direction in which the crystal conducts best. That polarisation's ε₁ first rises through zero at 4.83 eV, but with an ε₂ of 4.1 that is too damped to count as a plasmon. With such a loss a zero counts only if its width is under a fifth of its energy, and this one's width is more than that energy. The lowest zero that is sharp, or has little loss, is the plasmon at 8.91 eV.", "For light polarised in the direction in which the crystal conducts best, the ε₂ of the transitions between bands is already over 1 at 0.3 eV, the lowest energy that is looked at, so no onset is given. A clear window, in which it stays under 1 just above the plasmon, is looked for only where the plasmon lies under 5 eV.", "At 633 nm, by axis, ε is −9.7 + 11i at 33° from a, −7.2 + 9.5i at 42° from c and −4.2 + 12i along b. Depending on the polarisation, the reflectance runs from 54 to 66%, a contrast of 12 points.", "The absorption of a small sphere of it in water has no strong, clear peak between 0.5 and 5 eV, but rises to 75 μm² per μm³ by 5 eV. The sphere's plasmon needs ε₁ near −3.5 and a small ε₂.", "From 4.43 eV to 5.34 eV, ε₁ is negative for one polarisation and positive for another, and that is the widest of several such stretches. But to count as hyperbolic it has to be larger in size than ε₂ in both, and no such range is 0.05 eV wide. Within that stretch it comes nearest at 5.08 eV, where ε is −0.36 + 4.7i perpendicular to the ab plane and 0.24 + 3.4i along a."]}, "run_times": {"this_property": ["r²SCAN single point with independent-particle optics (9 atoms, 300 k-points, 161 bands, k·p interpolation between the k-points): 2.5 min on 4 vCPUs (AMD EPYC)."]}}